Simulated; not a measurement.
{"formula": "CsNpO2(CO3)", "space_group": "P6_3/mmc", "property": "relaxed structure and formation energy", "method": {"name": "r²SCAN+U (U = 1 eV on Np)", "program": "dft", "known_error": "On 18 oxides and halides of Np and Pu in our tests, each left out of the fit of its elements' energies, it missed measured formation enthalpies by 0.04 eV per atom on average, but, partly against estimated enthalpies, it put some halides 0.05 to 0.27 too low."}, "notes": ["A learned potential took the relaxation's first steps, and DFT finished it. No distortion of lower symmetry was looked for, except any that an order of spins or orbitals brings, so the crystal may be unstable against one.", "The values with spin–orbit coupling rest on a further run, with no atom moved and the spins started along c. All the others leave it out.", "The hull is built from a list of measured and predicted phases of these elements, in the same method. Most of those were relaxed by a learned potential and then loosely by DFT, which in a few left the potential's cell as it was.", "The energies of the metals with a U, and of O₂, F₂ and Cl₂, each have a shift that is fitted to measured formation enthalpies.", "A label such as O1 counts that element's sites, in the structure's order.", "The formation energy is relative to bcc Cs, Np's fitted energy, graphite and O₂'s fitted energy.", "Our list of phases has no other structure of this formula, so none was compared.", "The moments on neptunium are the spins alone, without the orbital moment, which opposes the spin and is usually as large or larger. The real moments on neptunium, and their order, may be quite different, or they may vanish.", "Neptunium has no stable isotope, so this crystal is radioactive.", "The formation energy isn't corrected for spin–orbit coupling.", "In our tests on NpO₂ and PuO₂, the gap in r²SCAN+U was 0.9 to 1.4 eV too narrow (against the measured gaps in McCleskey et al., J. Appl. Phys. 113, 013515, 2013).", "r²SCAN+U can choose the wrong magnetic order, or give one to a crystal that really has none."], "caution": "Some of these results are doubtful; see the notes after them.", "values": {"formation_energy_eV_per_atom": -2.562, "energy_above_hull_meV_per_atom": 0, "band_gap_eV": 2.53, "gap_is_direct": false, "least_direct_gap_eV": 2.63, "density_g_per_cm3": 5.54, "volume_Å3_per_atom": 17.32, "magnetic_order": "ferromagnetic", "kind_of_order_is_decided_in_this_method": false, "net_moment_μB_per_formula_unit": 2.0, "band_gap_with_spin_orbit_eV": 2.46, "dimensions_of_bonding": 3, "is_polar": false, "nearest_neighbours_Å": {"C–O": 1.28, "Np–O": 1.82, "Cs–O": 3.2}, "neighbours": {"Cs": "12 O (6 at 3.20 and 6 at 3.47 Å)", "Np": "8 O (2 at 1.82 and 6 at 2.58 Å, the nearest two 180° apart) [distorted NpO₈ hexagonal bipyramid]", "C": "3 O at 1.28 Å", "O1": "1 Np at 1.82 Å and 3 Cs at 3.20 Å", "O2": "1 C at 1.28 Å, 2 Np at 2.58 Å and 2 Cs at 3.47 Å"}, "lowest_mixture_of_other_formulas": [{"formula": "Cs4NpO2(CO3)3", "space_group": "C2/c", "share_of_atoms": 0.594, "formation_energy_eV_per_atom": -2.191, "structure_is_by_analogy": true}, {"formula": "Np2O5", "space_group": "C2/c", "share_of_atoms": 0.219, "formation_energy_eV_per_atom": -3.232, "structure_is_from": "the Materials Project"}, {"formula": "CO2", "space_group": "Pa-3", "share_of_atoms": 0.094, "formation_energy_eV_per_atom": -1.463, "structure_is_from": "the Materials Project"}, {"formula": "NpO2", "space_group": "Fm-3m", "share_of_atoms": 0.094, "formation_energy_eV_per_atom": -3.662, "structure_is_from": "the Materials Project"}], "energy_above_that_mixture_meV_per_atom": -73}, "structure": {"cell": {"a": 5.136, "c": 12.129}, "sites": [["Cs", "2a", 0, 0, 0], ["Np", "2c", "1/3", "2/3", 0.25], ["C", "2d", "1/3", "2/3", 0.75], ["O", "4f", "1/3", "2/3", 0.0999], ["O", "6h", 0.811, 0.622, 0.25]], "relaxed_in": "r²SCAN+U (U = 1 eV on Np)", "before_relaxation": {"source": "a guess, made by putting other elements into another crystal's structure, and relaxing or resizing it with learned potentials", "space_group": "P6_3/mmc", "cell": {"a": 5.094, "c": 12.401}, "sites": [["Cs", "2a", 0, 0, 0], ["Np", "2c", "1/3", "2/3", 0.25], ["C", "2d", "1/3", "2/3", 0.75], ["O", "4f", "1/3", "2/3", 0.1019], ["O", "6h", 0.8126, 0.6252, 0.25]]}}, "notes_on_the_results": {"notes": ["The lowest orders that were compared lie within 1 meV per magnetic atom of each other, so in this method the crystal would order only below about 10 K, if at all, unless other pairs of spins couple more strongly.", "Through its 8 O, Np shares edges with 3 C, and corners with 6 Np. Through its 3 O, C shares edges with 3 Np. That count leaves out Cs.", "The relaxed crystal is itself among the listed phases, one built by analogy with a form of KPuCO₅.", "The magnetic order is undecided, since the lowest states are too close to rank with confidence.", "An order of the f orbitals strains the crystal by up to 0.4% and shifts atoms by up to 0.03 Å, which is averaged out in the structure that is given.", "Occupations of the f shells' natural orbitals, out of 1 for each spin, with U = 1 eV on Np: Np, majority 1.00 × 2, 0.57, 0.22 × 2, 0.05, 0.01 and minority 0.48, 0.17 × 2, 0.05, 0.01 × 2, 0.00. These 5f orbitals are found without spin–orbit coupling, which would mix them, so the real states are combinations of them.", "The electrons with a U may settle in several states, and this is the lowest that a search found in this cell. The orbitals with a U have less symmetry than the starting structure, and the atoms were free to follow.", "The band gap is indirect, from Γ to M. Both edges of the gap belong to the majority spin. The least direct gap within one spin lies at Γ."]}, "run_times": {"relaxation_and_ground_state": ["The learned potential PET-OMat, first guess at the structure, which DFT may not use (16 atoms): 8 s on 4 vCPUs (Intel Xeon).", "r²SCAN+U single point, 15 runs: from 16 s (16 atoms, 24 k-points, light settings) to 1.9 min (16 atoms, 50 k-points, spin-polarised) on 4 vCPUs (Intel Xeon), summing to 11 min.", "r²SCAN+U single point, 7 runs (spin-polarised): from 11 s (32 atoms, 16 k-points, light settings) to 46 s (16 atoms, 50 k-points) on 16 vCPUs, summing to 2.7 min.", "r²SCAN+U search for the lowest filling of the orbitals, 3 runs (16 atoms, spin-polarised, light settings): from 24 s (12 k-points) to 5.5 min (18 k-points) on 4 vCPUs (Intel Xeon), summing to 6.9 min.", "r²SCAN+U relaxation, 5 runs (16 atoms, spin-polarised): from 26 s (30 k-points, 4 steps) to 2.1 min (147 k-points, 2 steps) on 16 vCPUs, summing to 5.7 min.", "r²SCAN+U single point with band energies, 2 runs (16 atoms, 147 k-points, spin-polarised): 57 s (bands at 10 k-points) and 88 s (bands at 79 k-points) on 16 vCPUs (Intel Xeon).", "r²SCAN+U single point with band energies (16 atoms, 24 k-points, bands at 11 k-points, spin-polarised): 74 s on 4 vCPUs (Intel Xeon).", "r²SCAN+U+SOC single point with band energies (16 atoms, 24 k-points, bands at 11 k-points): 1.8 min on 16 vCPUs (Intel Xeon).", "Together these used 4.6 vCPU-hours."]}}